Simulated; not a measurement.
{"formula": "Hf2Zn2Ga", "space_group": "Cmmm", "property": "relaxed structure and formation energy", "method": {"name": "r²SCAN", "program": "dft", "known_error": "On alloys and other crystals with few anions or none in our tests, it missed measured formation enthalpies by 0.05 eV per atom and volumes by 1.5% on average. Its competing phases and elements may have used any of our builds. Put on one zero, their energies agreed within 0.13 meV per atom in nine of ten, but about one magnetic run in fifty ended in another state."}, "notes": ["A learned potential took the relaxation's first steps, and DFT finished it. No distortion of lower symmetry was looked for, except any that an order of spins or orbitals brings, so the crystal may be unstable against one.", "The values with spin–orbit coupling rest on a further run, with no atom moved. All the others leave it out.", "The hull is built from a list of measured and predicted phases of these elements, in the same method. Most of those were relaxed by a learned potential and then loosely by DFT, which in a few left the potential's cell as it was.", "In our tests the cohesive energies of 22 transition metals missed by 0.4 eV per atom on average, and a compound carries its elements' errors in proportion.", "The states at the Fermi level are averaged over about 0.1 eV.", "The formation energy is relative to hcp Hf, hcp Zn and α-Ga.", "Our list of phases has no other structure of this formula, so none was compared."], "values": {"formation_energy_eV_per_atom": -0.344, "energy_above_hull_meV_per_atom": 71, "cohesive_energy_eV_per_atom": 4.05, "band_gap_eV": 0.0, "states_at_fermi_level_per_eV_per_atom": 0.39, "unenhanced_sommerfeld_coefficient_mJ_per_K2_per_mol_of_atoms": 0.91, "density_g_per_cm3": 10.87, "volume_Å3_per_atom": 17.03, "magnetic_order": "none", "formation_energy_with_spin_orbit_eV_per_atom": -0.342, "band_gap_with_spin_orbit_eV": 0.0, "states_at_fermi_level_with_spin_orbit_per_eV_per_atom": 0.39, "dimensions_of_bonding": 3, "is_polar": false, "nearest_neighbours_Å": {"Zn–Zn": 2.47, "Zn–Ga": 2.62, "Hf–Zn": 2.83}, "neighbours": {"Hf": "6 Zn (4 at 2.83 and 2 at 2.86 Å), 4 Ga at 3.02 Å and 3 Hf (1 at 3.05 and 2 at 3.10 Å)", "Zn": "4 Zn (2 at 2.47 and 2 at 3.10 Å), 1 Ga at 2.62 Å and 6 Hf (4 at 2.83 and 2 at 2.86 Å)", "Ga": "2 Zn at 2.62 Å (180° apart), 8 Hf at 3.02 Å and 2 Ga at 3.10 Å [cuboctahedron]"}, "lowest_mixture_of_other_formulas": [{"formula": "HfZn2", "space_group": "Fd-3m", "share_of_atoms": 0.6, "formation_energy_eV_per_atom": -0.288, "structure_is_from": "the Materials Project"}, {"formula": "HfGa", "space_group": "I4_1/amd", "share_of_atoms": 0.4, "formation_energy_eV_per_atom": -0.604, "structure_is_by_analogy": true}], "energy_above_that_mixture_meV_per_atom": 71}, "structure": {"cell": {"a": 4.191, "b": 13.109, "c": 3.099}, "sites": [["Hf", "4i", 0, 0.1165, 0], ["Zn", "4j", 0, 0.2999, 0.5], ["Ga", "2c", 0.5, 0, 0.5]], "relaxed_in": "r²SCAN", "before_relaxation": {"source": "a calculated one from the Alexandria database", "space_group": "Cmmm", "cell": {"a": 4.232, "b": 13.275, "c": 3.102}, "sites": [["Hf", "4i", 0, 0.1153, 0], ["Zn", "4j", 0, 0.3002, 0.5], ["Ga", "2c", 0.5, 0, 0.5]]}}, "notes_on_the_results": {"notes": ["The HfGa in the mixture lies 29 meV per atom below a measured form, which is in space group Pbcm (COD 1522450).", "No lower state came from starting with parallel spins."]}, "run_times": {"relaxation_and_ground_state": ["The learned potential PET-MAD, first guess at the structure, which DFT may not use (5 atoms): 14 s on 4 vCPUs (Intel Xeon).", "r²SCAN single point, 5 runs (5 atoms): from 10 s (384 k-points, light settings) to 19 s (1,080 k-points) on 4 vCPUs (AMD EPYC), summing to 66 s.", "r²SCAN relaxation (5 atoms, 432 k-points, 5 steps): 18 s on 4 vCPUs (AMD EPYC).", "r²SCAN single point with band energies (5 atoms, 576 k-points, bands at 415 k-points): 26 s on 4 vCPUs (AMD EPYC).", "r²SCAN single point with density of states (5 atoms, 256 k-points, 2,048-point k-mesh for the density of states): 20 s on 4 vCPUs (AMD EPYC).", "r²SCAN+SOC single point with density of states (5 atoms, 256 k-points, 2,048-point k-mesh for the density of states): 23 s on 16 vCPUs (AMD EPYC).", "Together these used 16 vCPU-minutes."]}}